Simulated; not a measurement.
{"formula": "IrCuIn4", "space_group": "I4/mcm", "property": "Bader charges", "method": {"name": "r²SCAN, with Bader's analysis of the density", "program": "our DFT code", "known_error": "In our tests on over 100 crystals, our DFT code's and VASP's mean charges of an element differed by 0.01 e in the median, and by about 0.3 e at most, in perchlorates, where our DFT code's match a calculation with all the electrons."}, "notes": ["A Bader charge is not an oxidation state: in a salt it's usually smaller, and in an alloy it also counts how the atoms share the space.", "Our own script averages the atoms' charges, and gives any maximum of the density on a bond between two like atoms of a non-metal or metalloid to those atoms.", "Electrons between the atoms, as in an electride, count as an atom's unless the density has a maximum there.", "The values leave out spin–orbit coupling."], "values": {"mean_charges_e": {"Ir": -1.31, "Cu": -0.06, "In": 0.34}, "mean_basin_volumes_Å3": {"Ir": 22.2, "Cu": 14.8, "In": 20.8}}, "structure": {"cell": {"a": 6.595, "c": 11.045}, "sites": [["Ir", "4a", 0, 0, 0.25], ["Cu", "4c", 0, 0, 0], ["In", "16l", 0.1658, 0.6658, 0.1321]], "relaxed_in": "r²SCAN", "starting_structure": "a calculated one from the Alexandria database"}, "ground_state": {"method": "r²SCAN", "program": "our DFT code", "energy_above_hull_meV_per_atom": 59, "magnetic_order": "none"}, "run_times": {"this_property": ["Our DFT code, r²SCAN single point with Bader charges (12 atoms, 432 k-points): 63 s on 4 vCPUs (Intel Xeon)."]}}